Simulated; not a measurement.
{"material": "amorphous C₈₃H₁₇ at 1.867 g/cm³", "family": "covalent amorphous films", "design": {"base": "C", "second": "H", "second_percent": 17, "third": null, "third_percent": 0, "fourth": null, "fourth_percent": 0, "packing": 60}, "nominal_atomic_percent": {"C": 83.0, "H": 17.0}, "method": "One cell of this glass, which learned potentials quenched from the melt and DFT then relaxed. One cell's values scatter about the glass's. Springs hindered gas molecules from forming while it was hot, and where there is Si they also hinder any O from bonding to C or H. The density is an input. So fast a quench leaves far more dangling bonds than a real film has, and the composition may really crystallise or unmix. VASP then calculated the cells in r²SCAN+rVV10 at one k-point, without spin. A cell counts as relaxed if no force is over 0.15 eV/Å. A learned potential proposes how the ions follow a strain or a field, and directions in which it slides are pinned. That can leave one cell's modulus a fifth too high. The moduli are Voigt's averages, an upper bound. Neighbours are counted within 0.4 Å of the sum of their covalent radii but not across four-membered rings, and their means are over the atoms other than hydrogen. The mean bond length averages each kind of bond's median, and leaves out bonds to hydrogen. The formation energy is from the elements' crystals and molecules, whose runs had their own cutoff and k-meshes, with no correction. The electrons' responses are plain r²SCAN's. The spectrum is of independent electrons on a finer mesh, with the empty bands raised by HSE06's shift. The index is at 633 nm, from ε∞ in a finite field, with that spectrum's dispersion. A defect's absorption can pull a cell's index below √ε∞.", "check_against_measurements": {"summary": "Against measurements on deposited films, at their measured densities, this method's mean error, and its root-mean-square error in a change, were: Young's modulus 15% high and 31% (9 cases, and 4 with no value); index 31% high and 76% (10 cases, and 7 with no value); dielectric constant κ 4% low and 23% (13 cases, and 1 with no value). Over amorphous materials of all sorts, they were 1% high and 2% for 50 bond lengths, and 1% high and 13% for 53 coordination numbers. The index did no better than predicting no change. No formation energy or thermal conductivity was compared.", "properties": {"Young's modulus": {"bar": "missed, with an error in a change of 31%, against a bar of 22% and 143% for predicting no change", "least_change_taken_as_resolved": "37%"}, "dielectric constant κ": {"bar": "missed, with an error in a change of 23%, against a bar of 15% and 40% for predicting no change", "least_change_taken_as_resolved": "27%"}, "mean bond length": {"bar": "missed, with an error in a change of 2.7% among films, against a bar of 2% and 22% for predicting no change", "least_change_taken_as_resolved": "4%"}, "mean coordination number": {"bar": "missed, with an error in a change of 13% (15% among films), against a bar of 10% and 69% for predicting no change", "least_change_taken_as_resolved": "17%"}}, "failed": {"refractive index": "an error in a change of 76%, against a bar of 3.5% and 18% for predicting no change"}}, "atoms_in_the_cell": {"C": 97, "H": 20}, "density_g_per_cm3": 1.867, "youngs_modulus_gpa": 168.105, "mean_coordination": 3.155, "mean_bond_length_angstrom": 1.448, "formation_energy_ev_per_atom": 0.418, "pressure_gpa": -0.658, "bulk_modulus_gpa": 100.623, "shear_modulus_gpa": 68.807, "hse06_gap_between_levels_at_gamma_ev": 0.228, "failures": ["It gave no response to a field. Its gap in r²SCAN is under 0.25 eV, which is too narrow for a finite field."], "structure_from_the_learned_potential": {"cubic_cell_side_angstrom": 10.177, "positions_angstrom": {"C": [[6.784, 6.134, 3.033], [2.055, 9.921, 6.173], [9.239, 5.47, 2.627], [2.625, 9.686, 1.523], [8.67, 7.085, 4.396], [2.957, 0.563, 2.517], [9.24, 0.787, 1.142], [2.992, 8.297, 1.332], [9.539, 2.596, 6.883], [3.743, 0.724, 7.805], [5.486, 7.69, 7.908], [6.717, 7.006, 0.726], [9.754, 5.058, 7.391], [9.627, 1.855, 9.157], [4.024, 1.002, 3.279], [3.686, 5.181, 1.807], [3.689, 1.196, 9.093], [4.445, 2.887, 0.479], [2.625, 8.106, 4.68], [7.77, 3.587, 2.203], [1.345, 3.564, 8.244], [7.861, 5.13, 2.131], [2.423, 0.858, 7.103], [5.665, 3.265, 5.055], [4.312, 2.951, 4.943], [7.701, 9.63, 2.172], [4.91, 4.58, 2.196], [8.31, 1.747, 7.282], [8.692, 5.706, 10.011], [1.188, 8.039, 9.899], [1.117, 2.52, 4.944], [2.272, 1.721, 9.35], [0.771, 10.025, 8.548], [7.807, 0.752, 2.942], [1.679, 0.013, 0.635], [8.471, 1.264, 8.564], [6.653, 9.915, 8.206], [1.915, 1.608, 2.783], [1.276, 2.283, 1.807], [9.039, 4.051, 6.746], [6.012, 4.54, 4.537], [7.06, 1.625, 6.664], [8.861, 1.482, 2.229], [0.107, 2.415, 5.648], [3.025, 9.131, 5.553], [2.315, 6.04, 10.15], [7.202, 5.079, 5.155], [2.391, 3.177, 9.263], [5.312, 3.416, 1.563], [6.53, 2.768, 2.124], [1.417, 1.16, 8.195], [2.271, 7.464, 0.435], [8.499, 9.747, 1.065], [1.367, 5.671, 2.871], [9.208, 6.931, 9.384], [8.104, 9.262, 9.941], [0.295, 4.778, 2.369], [0.366, 2.356, 8.085], [10.078, 1.434, 0.15], [7.812, 4.121, 5.94], [9.54, 6.535, 3.467], [4.733, 7.952, 6.733], [4.78, 0.361, 6.758], [5.406, 0.591, 3.073], [6.947, 2.74, 5.625], [0.201, 3.389, 2.078], [0.754, 9.4, 6.209], [0.167, 9.38, 7.496], [0.444, 7.035, 9.269], [0.302, 8.446, 5.244], [6.205, 8.577, 8.641], [7.041, 8.098, 9.818], [1.338, 1.461, 0.508], [7.708, 5.833, 0.732], [2.148, 2.145, 4.093], [6.49, 1.45, 2.662], [9.017, 2.898, 2.239], [1.285, 7.778, 4.429], [9.13, 8.058, 5.252], [3.169, 5.071, 0.489], [6.689, 8.722, 2.577], [3.33, 3.738, 10.105], [5.615, 9.388, 3.199], [4.677, 1.684, 10.017], [0.708, 4.88, 8.279], [1.089, 9.425, 9.796], [7.735, 0.147, 8.963], [6.207, 0.579, 7.149], [7.349, 6.44, 4.468], [4.331, 9.159, 6.25], [5.682, 5.13, 3.332], [8.387, 7.977, 9.343], [1.218, 5.863, 9.159], [0.787, 6.728, 3.552], [6.636, 7.35, 2.175], [2.784, 5.323, 2.99], [3.554, 2.011, 4.24]], "H": [[5.593, 1.145, 0.032], [5.736, 6.59, 0.434], [9.368, 6.06, 7.267], [3.695, 3.825, 5.151], [5.466, 6.663, 8.258], [9.622, 8.605, 7.675], [4.553, 1.031, 5.934], [4.252, 7.084, 6.295], [3.274, 5.888, 3.78], [6.612, 7.106, 4.938], [7.557, 2.396, 4.772], [3.405, 7.535, 4.204], [4.794, 8.806, 3.583], [1.887, 3.52, 7.279], [8.45, 8.526, 5.957], [3.801, 7.87, 1.907], [9.37, 4.874, 10.118], [2.793, 4.291, 3.376], [2.554, 1.758, 6.48], [7.954, 0.593, 4.014]]}}, "structure_relaxed_by_dft": {"cubic_cell_side_angstrom": 10.177, "positions_angstrom": {"C": [[6.775, 6.115, 3.041], [2.06, 9.953, 6.148], [9.232, 5.478, 2.62], [2.613, 9.669, 1.528], [8.665, 7.116, 4.373], [2.961, 0.529, 2.516], [9.248, 0.785, 1.139], [3.027, 8.301, 1.309], [9.538, 2.605, 6.881], [3.741, 0.747, 7.812], [5.433, 7.698, 7.95], [6.76, 7.024, 0.731], [9.768, 5.068, 7.388], [9.614, 1.891, 9.165], [4.024, 0.954, 3.302], [3.709, 5.199, 1.825], [3.671, 1.183, 9.113], [4.433, 2.861, 0.509], [2.623, 8.143, 4.633], [7.764, 3.579, 2.23], [1.364, 3.562, 8.236], [7.859, 5.124, 2.132], [2.417, 0.876, 7.106], [5.666, 3.265, 5.062], [4.325, 2.981, 4.901], [7.702, 9.622, 2.167], [4.919, 4.579, 2.194], [8.319, 1.747, 7.268], [8.68, 5.691, 9.994], [1.192, 8.034, 9.908], [1.103, 2.493, 4.914], [2.258, 1.711, 9.362], [0.748, 10.025, 8.538], [7.819, 0.726, 2.951], [1.637, 10.172, 0.658], [8.469, 1.282, 8.56], [6.663, 9.905, 8.18], [1.92, 1.569, 2.79], [1.272, 2.261, 1.824], [9.038, 4.057, 6.75], [6.022, 4.553, 4.546], [7.079, 1.595, 6.631], [8.868, 1.47, 2.238], [0.123, 2.394, 5.65], [3.023, 9.164, 5.53], [2.336, 6.042, 10.146], [7.212, 5.088, 5.158], [2.393, 3.175, 9.269], [5.317, 3.394, 1.573], [6.514, 2.748, 2.149], [1.402, 1.162, 8.196], [2.289, 7.463, 0.433], [8.476, 9.757, 1.047], [1.37, 5.693, 2.861], [9.207, 6.91, 9.348], [8.104, 9.264, 9.92], [0.299, 4.78, 2.371], [0.368, 2.366, 8.082], [10.071, 1.45, 0.149], [7.819, 4.12, 5.947], [9.532, 6.564, 3.424], [4.661, 7.965, 6.784], [4.771, 0.372, 6.764], [5.42, 0.555, 3.129], [6.971, 2.72, 5.602], [0.203, 3.394, 2.097], [0.749, 9.435, 6.173], [0.17, 9.381, 7.482], [0.45, 7.027, 9.277], [0.306, 8.498, 5.202], [6.199, 8.576, 8.642], [7.055, 8.115, 9.813], [1.331, 1.461, 0.515], [7.706, 5.82, 0.729], [2.162, 2.116, 4.096], [6.48, 1.418, 2.688], [9.01, 2.894, 2.267], [1.284, 7.826, 4.386], [9.124, 8.086, 5.222], [3.169, 5.066, 0.497], [6.702, 8.702, 2.613], [3.335, 3.731, 10.116], [5.671, 9.351, 3.331], [4.665, 1.657, 10.055], [0.725, 4.882, 8.273], [1.071, 9.421, 9.797], [7.742, 0.148, 8.942], [6.213, 0.564, 7.123], [7.352, 6.446, 4.471], [4.315, 9.172, 6.251], [5.682, 5.123, 3.343], [8.4, 7.971, 9.312], [1.232, 5.865, 9.153], [0.789, 6.767, 3.51], [6.634, 7.349, 2.188], [2.779, 5.323, 3.009], [3.552, 1.974, 4.265]], "H": [[5.578, 1.102, 0.069], [5.758, 6.636, 0.446], [9.407, 6.081, 7.242], [3.754, 3.907, 4.941], [5.365, 6.68, 8.332], [9.649, 8.572, 7.651], [4.549, 1.05, 5.943], [4.126, 7.105, 6.386], [3.242, 5.855, 3.838], [6.614, 7.114, 4.946], [7.569, 2.395, 4.735], [3.406, 7.586, 4.138], [4.878, 8.759, 3.761], [1.922, 3.499, 7.276], [8.445, 8.532, 5.948], [3.874, 7.9, 1.857], [9.351, 4.843, 10.07], [2.741, 4.271, 3.345], [2.535, 1.784, 6.494], [7.994, 0.58, 4.029]]}}, "run_times": ["melt and quenches on learned NEPs in LAMMPS, and an anneal on PET-MAD-S 1.6, 6 runs (110 to 117 atoms): 5,943 to 7,850 s each on 4 vCPUs (AMD EPYC).", "r²SCAN+rVV10 relaxation in VASP, 5 runs (110 to 117 atoms): 297 to 909 s each on 16 vCPUs (AMD EPYC, Intel Xeon).", "a step, with no result, 3 runs: 48 to 79 s each on 16 vCPUs (AMD EPYC, Intel Xeon).", "r²SCAN+rVV10 elastic constants in VASP, 5 runs (110 to 117 atoms): 565 to 932 s each on 16 vCPUs (AMD EPYC, Intel Xeon).", "HSE06 levels in VASP, 3 runs (116 to 117 atoms): 67 to 111 s each on 16 vCPUs (AMD EPYC, Intel Xeon).", "r²SCAN optical spectrum in VASP, 3 runs (116 to 117 atoms): 314 to 498 s each on 16 vCPUs (AMD EPYC, Intel Xeon)."]}